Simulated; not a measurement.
{"formula": "Ca2BiScO6", "space_group": "P2_1/c", "property": "phonon spectrum", "method": {"name": "harmonic phonons by finite displacements in r²SCAN", "program": "The DFT code for the forces and phonopy 4.13 for the interpolation, with our own scripts for the force constants and sums", "known_error": "In our tests of r²SCAN on insulators without moments, the highest optical frequency at Γ, without any longitudinal shift, was typically 1.3% from the measured one (91 crystals) and the entropy at 298 K 1.2% (62), with nine in ten within about 6 and 4%, but one soft polar mode was 30% too low."}, "notes": ["The force constants are from frozen waves at 8 distinct wavevectors, on a superlattice that is at least 11 Å across.", "The LO–TO splitting is from Born charges and ε∞ found by perturbation theory with r²SCAN.", "The optical frequencies at Γ are without the shift of the longitudinal modes.", "The sums over the modes are given whether or not the crystal survives to each temperature, and leave out anharmonicity and thermal expansion.", "An instability between the calculated wavevectors could be missed, as could a weak one to a uniform strain.", "The Debye temperature is that of a Debye spectrum with the same mean frequency, and can lie far from the usual one, which rests on the sound waves.", "The dispersion's lines are in the reciprocal axes of the conventional cell, and run from Γ up to the wave that doubles the primitive cell. A point with * is interpolated, which is least sure for the lowest branches, and can make a real mode imaginary. At ζ = 0 the longitudinal modes have their shift for that direction.", "Wavevectors q are in the reciprocal axes of the conventional cell.", "The vibrations are calculated without spin–orbit coupling, which can shift them with such heavy atoms.", "The remaining notes are on the crystal's structure and ground state.", "The gap in r²SCAN is typically 20 to 30% too narrow, by our tests."], "structure": {"cell": {"a": 5.57, "b": 5.769, "c": 9.739, "beta": 124.76}, "sites": [["Ca", "4e", 0.2655, 0.0553, 0.7502], ["Bi", "2a", 0, 0, 0], ["Sc", "2d", 0.5, 0, 0.5], ["O", "4e", 0.1396, 0.0437, 0.2495], ["O", "4e", 0.2542, 0.7001, 0.0583], ["O", "4e", 0.3605, 0.2, 0.0573]], "relaxed_in": "r²SCAN", "starting_structure": "a calculated one from the Alexandria database"}, "values": {"has_imaginary_modes": false, "highest_frequency_cm-1": 686, "optical_frequencies_at_gamma_cm-1": [86, 89, 131, 140, 141, 146, 156, 160, 161, 169, 181, 183, 185, 199, 208, 212, 219, 221, 229, 232, 252, 256, 258, 269, 279, 285, 291, 292, 296, 298, 316, 328, 340, 350, 352, 355, 358, 375, 403, 404, 409, 410, 411, 439, 468, 502, 511, 512, 521, 527, 538, 539, 550, 562, 641, 674, 678], "highest_longitudinal_frequency_at_gamma_cm-1": 686, "frequencies_at_zone_boundary_cm-1": {"q = (0, 0, 1/2)": [67, 67, 74, 74, 116, 116, 123, 123, 150, 150, 168, 168, 179, 179, 192, 192, 200, 200, 218, 218, 230, 230, 236, 236, 259, 259, 268, 268, 292, 292, 303, 303, 320, 320, 338, 338, 350, 350, 356, 356, 402, 402, 409, 409, 427, 427, 457, 457, 507, 507, 512, 512, 534, 534, 555, 555, 653, 653, 677, 677], "q = (1/2, 1/2, 1/2)": [73, 73, 89, 89, 127, 127, 135, 135, 146, 146, 147, 147, 150, 150, 188, 188, 208, 208, 221, 221, 223, 223, 229, 229, 233, 233, 267, 267, 303, 303, 303, 303, 323, 323, 351, 351, 361, 361, 373, 373, 382, 382, 400, 400, 439, 439, 471, 471, 511, 511, 526, 526, 537, 537, 547, 547, 649, 649, 677, 677], "q = (1/2, 0, 1/2)": [85, 85, 95, 95, 110, 110, 126, 126, 137, 137, 150, 150, 181, 181, 187, 187, 196, 196, 214, 214, 228, 228, 239, 239, 249, 249, 280, 280, 292, 292, 308, 308, 326, 326, 333, 333, 350, 350, 368, 368, 372, 372, 392, 392, 450, 450, 464, 464, 502, 502, 515, 515, 531, 531, 548, 548, 661, 661, 680, 680], "q = (0, 1/2, 1/2)": [86, 86, 104, 104, 106, 106, 124, 124, 137, 137, 159, 159, 184, 184, 193, 193, 199, 199, 208, 208, 229, 229, 252, 252, 271, 271, 284, 284, 287, 287, 301, 301, 317, 317, 326, 326, 359, 359, 365, 365, 381, 381, 394, 394, 437, 437, 458, 458, 493, 493, 514, 514, 541, 541, 553, 553, 667, 667, 681, 681], "q = (0, 1/2, 0)": [89, 89, 94, 94, 112, 112, 130, 130, 147, 147, 160, 160, 169, 169, 178, 178, 198, 198, 209, 209, 230, 230, 249, 249, 257, 257, 290, 290, 294, 294, 307, 307, 319, 319, 326, 326, 353, 353, 375, 375, 383, 383, 394, 394, 437, 437, 458, 458, 507, 507, 519, 519, 531, 531, 554, 554, 661, 661, 683, 683], "q = (1/2, 0, 0)": [92, 92, 96, 107, 113, 119, 122, 122, 123, 129, 155, 164, 171, 173, 176, 190, 193, 194, 215, 219, 221, 232, 234, 258, 259, 263, 273, 274, 282, 288, 307, 316, 324, 329, 330, 334, 350, 352, 361, 361, 373, 374, 390, 392, 449, 456, 458, 460, 491, 501, 502, 518, 536, 540, 543, 554, 665, 665, 679, 680], "q = (1/2, 1/2, 0)": [100, 100, 106, 106, 110, 110, 133, 133, 138, 138, 149, 149, 167, 167, 173, 173, 190, 190, 206, 206, 222, 222, 231, 231, 267, 267, 284, 284, 299, 299, 306, 306, 330, 330, 345, 345, 356, 356, 365, 365, 378, 378, 390, 390, 449, 449, 464, 464, 509, 509, 527, 527, 538, 538, 543, 543, 653, 653, 678, 678]}, "dispersion_cm-1": {"(ζ, 0, 0)": {"ζ = 0": [0, 0, 0, 86, 95, 131, 141, 146, 146, 156, 161, 163, 169, 181, 183, 199, 199, 208, 212, 219, 221, 229, 252, 255, 256, 258, 269, 280, 285, 292, 294, 298, 312, 316, 328, 340, 351, 352, 355, 371, 403, 404, 409, 410, 411, 439, 467, 468, 502, 511, 512, 521, 527, 539, 545, 550, 641, 674, 675, 678], "ζ = 1/4*": [65, 66, 88, 98, 104, 116, 130, 138, 146, 147, 155, 161, 163, 175, 181, 190, 191, 196, 208, 223, 234, 236, 241, 242, 258, 268, 274, 275, 279, 290, 305, 312, 313, 321, 327, 345, 347, 354, 356, 362, 385, 385, 399, 401, 433, 448, 467, 468, 499, 501, 508, 523, 536, 538, 542, 548, 652, 669, 678, 679], "ζ = 1/2": [92, 92, 96, 107, 113, 119, 122, 122, 123, 129, 155, 164, 171, 173, 176, 190, 193, 194, 215, 219, 221, 232, 234, 258, 259, 263, 273, 274, 282, 288, 307, 316, 324, 329, 330, 334, 350, 352, 361, 361, 373, 374, 390, 392, 449, 456, 458, 460, 491, 501, 502, 518, 536, 540, 543, 554, 665, 665, 679, 680]}, "(0, ζ, 0)": {"ζ = 0": [0, 0, 0, 86, 89, 131, 140, 143, 146, 156, 160, 161, 173, 181, 183, 185, 199, 209, 212, 221, 226, 229, 232, 252, 258, 260, 269, 279, 289, 291, 292, 297, 316, 325, 337, 350, 352, 355, 358, 375, 394, 404, 409, 410, 411, 427, 439, 474, 502, 511, 512, 523, 527, 538, 549, 562, 641, 674, 678, 686], "ζ = 1/4*": [54, 55, 94, 97, 106, 117, 127, 134, 143, 150, 153, 161, 169, 175, 180, 190, 198, 202, 208, 212, 222, 233, 247, 250, 254, 263, 280, 281, 290, 290, 302, 311, 315, 320, 332, 338, 352, 357, 358, 380, 387, 395, 398, 405, 421, 432, 450, 467, 503, 512, 516, 523, 525, 536, 550, 559, 648, 671, 679, 685], "ζ = 1/2": [89, 89, 94, 94, 112, 112, 130, 130, 147, 147, 160, 160, 169, 169, 178, 178, 198, 198, 209, 209, 230, 230, 249, 249, 257, 257, 290, 290, 294, 294, 307, 307, 319, 319, 326, 326, 353, 353, 375, 375, 383, 383, 394, 394, 437, 437, 458, 458, 507, 507, 519, 519, 531, 531, 554, 554, 661, 661, 683, 683]}, "(0, 0, ζ)": {"ζ = 0": [0, 0, 0, 86, 101, 131, 141, 146, 156, 160, 161, 169, 173, 181, 183, 186, 199, 208, 212, 219, 221, 231, 252, 256, 257, 258, 269, 285, 285, 292, 296, 298, 304, 316, 328, 340, 352, 355, 357, 375, 403, 404, 409, 410, 411, 439, 441, 468, 502, 511, 512, 521, 528, 539, 550, 561, 641, 665, 674, 678], "ζ = 1/4*": [36, 40, 68, 83, 95, 127, 133, 135, 148, 161, 166, 170, 179, 179, 184, 191, 192, 209, 215, 219, 225, 225, 246, 252, 253, 259, 269, 277, 290, 294, 299, 299, 310, 321, 327, 343, 351, 352, 356, 368, 403, 403, 409, 409, 416, 436, 446, 466, 503, 510, 511, 518, 530, 538, 551, 559, 645, 661, 675, 678], "ζ = 1/2": [67, 67, 74, 74, 116, 116, 123, 123, 150, 150, 168, 168, 179, 179, 192, 192, 200, 200, 218, 218, 230, 230, 236, 236, 259, 259, 268, 268, 292, 292, 303, 303, 320, 320, 338, 338, 350, 350, 356, 356, 402, 402, 409, 409, 427, 427, 457, 457, 507, 507, 512, 512, 534, 534, 555, 555, 653, 653, 677, 677]}}, "density_of_states": {"bin_width_cm-1": 40, "percent_of_modes": [0, 2, 8, 10, 10, 9, 8, 9, 9, 9, 3, 5, 6, 8, 0, 0, 6, 1]}, "mean_frequency_cm-1": 320, "mean_frequency_by_element_cm-1": {"Ca": 208, "Bi": 165, "Sc": 281, "O": 389}, "debye_temperature_of_the_mean_frequency_K": 613, "widest_gap_cm-1": 79, "branch_groups": [{"branches": 48, "range_cm-1": [0, 475], "kinetic_energy_percent": {"O": 51, "Ca": 25, "Sc": 12, "Bi": 12}}, {"branches": 8, "range_cm-1": [491, 562], "kinetic_energy_percent": {"O": 97}}, {"branches": 4, "range_cm-1": [641, 686], "kinetic_energy_percent": {"O": 94}}], "zero_point_energy_meV_per_atom": 59.4, "vibrational_free_energy_meV_per_atom": {"50 K": 59, "100 K": 58, "200 K": 48, "298 K": 31, "600 K": -60, "1000 K": -237}, "vibrational_entropy_J_per_K_mol_atoms": {"50 K": 1.1, "100 K": 4.7, "200 K": 13.3, "298 K": 20.6, "600 K": 36.0, "1000 K": 48.3}, "isochoric_heat_capacity_J_per_K_mol_atoms": {"50 K": 2.7, "100 K": 8.4, "200 K": 16.4, "298 K": 20.1, "600 K": 23.5, "1000 K": 24.4}, "isochoric_specific_heat_at_298_K_J_per_g_K": 0.467, "mean_on_site_force_constant_N_per_m": {"Ca": 120, "Bi": 497, "Sc": 238, "O": 166}, "rms_displacement_along_one_axis_at_298_K_Å": {"Ca": 0.085, "Bi": 0.055, "Sc": 0.064, "O": 0.087}, "rms_displacement_along_one_axis_at_0_K_Å": {"Ca": 0.049, "Bi": 0.026, "Sc": 0.04, "O": 0.059}, "rms_displacement_by_axis_at_298_K_Å": {"Ca": {"a": 0.083, "b": 0.079, "c": 0.09}, "Bi": {"a": 0.056, "b": 0.054, "c": 0.056}, "Sc": {"a": 0.065, "b": 0.063, "c": 0.063}, "O": {"a": 0.085, "b": 0.085, "c": 0.088}}}, "ground_state": {"method": "r²SCAN", "program": "dft", "energy_above_hull_meV_per_atom": 0, "magnetic_order": "none"}, "notes_on_the_results": {"notes": ["The zone's boundary is listed only where a wave doubles the cell. The softest mode there has 55% of its kinetic energy on Bi, 22% on O and 15% on Ca, and moves the atoms mostly along a."]}, "run_times": {"this_property": ["r²SCAN single point (20 atoms, 64 k-points): 22 s on 4 vCPUs (AMD EPYC).", "r²SCAN single point, 144 runs: from 10 s (20 atoms, 64 k-points) to 51 s (40 atoms, 32 k-points) on 16 vCPUs, summing to 51 min.", "r²SCAN DFPT permittivity and Born charges with their ground state (20 atoms, 60 k-points, further k-points of its own for the field's response): 85 s on 4 vCPUs (Intel Xeon Platinum 8375C).", "phonopy, phonon spectrum and thermal properties from given force constants (20 atoms): 7 s on 4 vCPUs (AMD EPYC).", "phonopy, phonon density of states from given force constants (20 atoms): 4 s on 4 vCPUs (AMD EPYC).", "phonopy, phonon dispersion from given force constants (20 atoms): 2 s on 4 vCPUs (AMD EPYC).", "Together these used 14 vCPU-hours."]}}